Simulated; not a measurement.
{"film": "amorphous In–Zn oxide (In:Zn = 2:1)", "defect": "one H in an oxygen vacancy", "method": "Plane-wave PAW DFT in our DFT code, at the one k-point (¼, ¼, ¼) and at the film's own fixed lattice. r²SCAN found the structures, with the middle of a smooth cutoff at 330 eV in the searches and then at 540 eV. HSE06, DD-PBE0 and HISS are single points at those structures, at 510 eV. DD-PBE0 has 1/ε∞ = 0.246 of exact exchange, by the film's calculated ε∞, and HISS is a double range-separated hybrid. An even number of electrons was relaxed without spin, and then tested for a lower magnetic state in r²SCAN, but in the hybrids only at saddles with a narrow gap. \"HSE06, relaxed\" is no single point, but has each structure converged again in HSE06. At each charge DFT relaxed starting structures about the site, and for a full shell that stayed there a learned potential proposed more. The lowest form at the site was taken, which needn't be the lowest in the cell. Where hops were searched, it then settled, step by step, into any lower minimum that it reaches with its electrons kept, either over less than 0.2 eV or, if that minimum is no hop away, by a way no higher than its lowest hop. Values are for the settled form unless they say otherwise. Only forms with the H on metal were searched, and a hydroxyl beside trapped electrons may lie lower. Further electrons count as the defect's if a metal within 4.2 Å of the H has a good share of them, so their trap may be a new bond beside it. Some starts at −1 moved metals or an O by 1 to 3 Å to make room for one, and how fast such a form arises is unknown. The learned potential followed up only the first round of those starts, and only where that gave a new or lower form. A formation energy has the Fermi level at the conduction edge, counts O from ½O₂ and H from ½H₂ at rest, and has Kumagai and Oba's correction for a charge's images. A level (q/q′) is the Fermi level at which those charges tie. Levels are counted from the same method's conduction edge in the perfect cell, with its atoms at rest, so a negative one is in the gap and a positive one in the band. A hop moves an O or H by over 1.5 Å to another site, or changes what an H is bonded to. It keeps any trapped electrons at every minimum and saddle on its way, and in r²SCAN has a barrier back of at least 0.15 eV. Its barrier is r²SCAN's highest saddle over the start, with no zero-point energy or correction for images. Where it has several, those within 0.1 eV of that one were tested too, and some lower ones, as where its prefactor is large. Its rate adds the waiting time over any of them that lengthens the wait by a quarter or more in some method. An untested one may still be the slowest. A rate is along that one way, and counts no time in any minimum but the start. A hop's end may fall further. A single hop may be undone, so these aren't the activation energies of diffusion. Rates are from harmonic transition-state theory with quantum modes and no thermal expansion, times Skodje and Truhlar's tunnelling factor for a parabolic barrier. A prefactor is one saddle's rate divided by exp(−barrier/kT), so it includes the zero-point energy, which the barrier leaves out. Every method's rate has r²SCAN's prefactor, in which any other mode within 15 cm⁻¹ of zero counts as 15. A site that has no such form, as one that traps nothing, has no value. A hop is a site's lowest of its sort in r²SCAN, even where the defect would sooner ionise. A site has no value where none of that sort was converged, and may have none where its search suggests a lower one, so those that have one needn't be typical. Nor has it one in a method in which the hop is shallow, with a filled level at its start or a counted saddle over the conduction edge or within 0.3 eV of it. Two sites of a cell that give the same values, as where they lead to one form, count once. Each quantity is over the sites that have it in all the methods shown, and a method that lacks over a fifth of its sites isn't shown. Sites are grouped by the metals about the vacant site, the hydroxyl's O or the hydride, and for a level about the O that was taken out.", "film's_making": "The film is modelled by 8 cubic, periodic and stoichiometric cells of 168 atoms, with no surface and no hydrogen of their own. A learned potential cooled each from a melt, at 30 K/ps from 1,900 to 700 K, at no pressure. Most compositions were cooled more slowly, but those like this one then tend to crystallise. r²SCAN relaxed the cells to zero pressure, though a cube keeps a shear stress of about 1 GPa, and aged them: it put a vacancy (neutral, and +2) or a proton at each O, or a hydride beside each metal atom, relaxed, undid that and relaxed again, and kept any form that was over 0.04 eV lower with no O–O or metal–metal bond. A wider search can still find lower ones. A sputtered or ALD film isn't made so, and its structure may differ.", "known_errors": {"levels": "At 34 sites r²SCAN's search was repeated with twice the effort and another seed. Of their 60 forms, 49 kept their energy within 0.05 eV. Seven came out lower, by up to 0.4 eV (about 30% of r²SCAN's gap), and four higher, by up to 0.75. Forms in five compositions were relaxed again in cells eight times as large, in r²SCAN at the lower cutoff and with no new search. Some bare vacancies then gave their electrons to the band, and fell by 0.4 to 1.5 eV (30% of r²SCAN's gap or more), so the small cell can hold forms that a film wouldn't. They were all three neutral ones whose filled level lay within 0.3 eV of the conduction edge, three of 13 from there to 0.7, and seven of nine at +1 within 0.6, but none of 13 deeper forms. With electrons kept at the defect, 39 levels moved by 0.05 eV (root mean square; 4% of that gap), and 81 formation energies by 0.06, but 20 others, in which more than five atoms move over 0.5 Å, by 0.18 (15%). At the same structures, 16 r²SCAN levels differed in VASP by 0.04 eV, and 40 formation energies by 0.07 (root mean squares; 3 and 5% of the gap). From each method's conduction edge, 29 levels lay on average 0.57 eV higher in r²SCAN than in the RPA with G₀W₀'s edge, and 0.40 higher in HSE06 (19 and 14% of G₀W₀'s gap). DD-PBE0's and HISS's differed from the RPA's by 2 and 5% of it (root mean squares), though their gaps are 17% wider. Those tests were made before starts that rearrange the film were added at −1. With about twice the starts, that form's energy then stayed within 0.05 eV at 11 of 16 sites, fell at two, by up to 0.7 eV (about half of r²SCAN's gap), and rose at three, by up to 0.5. In cells eight times as large, 20 forms with two electrons trapped beside one H were relaxed again too. Five of the nine whose filled level lay over r²SCAN's conduction edge or within 0.3 eV of it gave them to the band, but none of 11 deeper ones. With their electrons kept, their levels moved by 0.05 eV (root mean square; 3% of r²SCAN's gap). ", "hops": "At 34 sites r²SCAN's search was repeated with twice the effort and another seed. Of their 50 lowest barriers, 37 stayed within 0.05 eV. The rest moved by a median of 24%, and three several-fold, mostly as the defect began in another form. At the full cutoff and with opposite finite differences, 12 hops' r²SCAN prefactors moved by 0.08 of a decade (root mean square; 20%), but the harmonic approximation itself wasn't tested. Converged again in cells eight times as large, in r²SCAN at the lower cutoff, 61 barriers moved by 0.10 eV (root mean square; 12% of their mean), and most where the defect rearranges the film widely. Nine more had saddles whose filled level lay over r²SCAN's conduction edge or within 0.3 eV of it, and at least four of those ionised. Even with their electrons kept at the defect, the nine fell by 25% on average (17% in HSE06 at those structures), and two by over 75%. At the same structures, 31 r²SCAN barriers differed in VASP by 0.05 eV (root mean square; 6%). Against the RPA at the same structures, 36 barriers of defects with H were on average 12% lower in r²SCAN, and 7 to 8% in HSE06 and DD-PBE0, while HISS's scattered by 12%. For 24 of bare vacancies, the root mean square difference was 5% in HSE06 and DD-PBE0, 10% in r²SCAN and 14% in HISS."}, "lab_check": {"levels": "We found no measured thermodynamic level or formation energy of this defect in an amorphous film, so those and their trends with composition are unchecked. In crystalline ZnO, r²SCAN makes H on an O site a shallow donor, as is observed. Five of hydrogen's harmonic wavenumbers in crystalline ZnO and In₂O₃ were 5.3% from measured ones in r²SCAN (root mean square, with the stretches' anharmonicity taken out), which just misses our bar of 5%. This defect's two were 8% low and 5% high. HSE06's gap of amorphous InGaZnO₄ is 21% under measured ones, and DD-PBE0's and HISS's are 8 to 9% over.", "hops": "We found no measured barrier or rate that is known to be this defect's, so these values are unchecked. Models of films' anneals and transistors' drift that were built on like calculations have missed their tests against measurements."}, "density_g/cm³": 6.48, "sites": "24 in 8 cells, each chosen at random, apart from its cell's others", "mean_gap_eV": {"r²SCAN": 0.86, "HSE06": 1.9, "DD-PBE0": 2.55, "HISS": 2.79, "HSE06, relaxed": 1.98}, "sites_that_trap_no_further_electrons_in_r²SCAN,_which_alone_searched_them": 1, "other_sites_by_their_stable_charge_at_the_conduction_edge,_before_any_hop": {"r²SCAN": {"+1": 23}, "HSE06": {"+1": 23}, "DD-PBE0": {"+1": 23}, "HISS": {"+1": 23}, "HSE06, relaxed": {"+1": 17}}, "sites_whose_lowest_way_out_found_in_r²SCAN_is_to_ionise,_by_charge": {"+1": 7}, "the level (+1/−1) from the conduction edge, in eV": {"sites": 23, "mean": {"r²SCAN": 1.22, "HSE06": 1.06, "DD-PBE0": 0.78, "HISS": 0.79}, "standard_deviation": {"r²SCAN": 0.22, "HSE06": 0.25, "DD-PBE0": 0.25, "HISS": 0.29}, "least": {"r²SCAN": 0.83, "HSE06": 0.63, "DD-PBE0": 0.34, "HISS": 0.28}, "most": {"r²SCAN": 1.58, "HSE06": 1.5, "DD-PBE0": 1.21, "HISS": 1.33}, "HSE06's_mean_by_the_metals": {"In2Zn2": "1.29 at 3 sites", "In3": "0.92 at 6 sites", "In3Zn": "1.09 at 8 sites", "In4": "1.15 at 3 sites"}, "note": "It leaves out the 1 at which r²SCAN traps nothing, and so is probably too deep for the film as a whole. At 20 of those 23 sites it rests on a form that is shallow in r²SCAN, with a filled level over the conduction edge or within 0.3 eV of it, and half or more of such forms ionised in a larger cell."}, "the level (+1/−1) from the conduction edge once each charge has made the most downhill of its lowest few hops, if any, in eV": {"sites": 23, "mean": {"r²SCAN": 1.34, "HSE06": 1.19, "DD-PBE0": 0.9, "HISS": 0.87}, "standard_deviation": {"r²SCAN": 0.23, "HSE06": 0.25, "DD-PBE0": 0.25, "HISS": 0.31}, "least": {"r²SCAN": 0.89, "HSE06": 0.72, "DD-PBE0": 0.43, "HISS": 0.12}, "most": {"r²SCAN": 1.92, "HSE06": 1.76, "DD-PBE0": 1.48, "HISS": 1.38}, "HSE06's_mean_by_the_metals": {"In2Zn2": "1.35 at 3 sites", "In3": "1.16 at 6 sites", "In3Zn": "1.14 at 8 sites", "In4": "1.39 at 3 sites"}, "note": "It leaves out the 1 at which r²SCAN traps nothing, and so is probably too deep for the film as a whole. At 20 of those 23 sites it rests on a form that is shallow in r²SCAN, with a filled level over the conduction edge or within 0.3 eV of it, and half or more of such forms ionised in a larger cell."}, "the formation energy at charge +1, in eV": {"sites": 21, "mean": {"r²SCAN": 2.38, "HSE06": 2.36, "DD-PBE0": 2.65, "HISS": 2.95, "HSE06, relaxed": 2.41}, "standard_deviation": {"r²SCAN": 0.27, "HSE06": 0.26, "DD-PBE0": 0.26, "HISS": 0.29, "HSE06, relaxed": 0.27}, "least": {"r²SCAN": 1.82, "HSE06": 1.78, "DD-PBE0": 2.07, "HISS": 2.37, "HSE06, relaxed": 1.81}, "most": {"r²SCAN": 2.89, "HSE06": 2.83, "DD-PBE0": 3.13, "HISS": 3.39, "HSE06, relaxed": 2.88}, "HSE06's_mean_by_the_metals": {"In2Zn2": "2.61 at 3 sites", "In3": "2.30 at 5 sites", "In3Zn": "2.36 at 7 sites", "In4": "2.30 at 3 sites"}}, "the formation energy at charge −1, in eV": {"sites": 19, "mean": {"r²SCAN": 4.75, "HSE06": 4.4, "DD-PBE0": 4.12, "HISS": 4.44, "HSE06, relaxed": 4.36}, "standard_deviation": {"r²SCAN": 0.42, "HISS": 0.54, "HSE06, relaxed": 0.47}, "least": {"r²SCAN": 4.04, "HSE06": 3.63, "DD-PBE0": 3.34, "HISS": 3.47, "HSE06, relaxed": 3.6}, "most": {"r²SCAN": 5.53, "HSE06": 5.2, "DD-PBE0": 4.93, "HISS": 5.3, "HSE06, relaxed": 5.24}, "HSE06's_mean_by_the_metals": {"In3": "4.10 at 4 sites", "In3Zn": "4.51 at 8 sites", "In4": "4.56 at 3 sites"}, "note": "At 16 of those 19 sites it rests on a form that is shallow in r²SCAN, with a filled level over the conduction edge or within 0.3 eV of it, and half or more of such forms ionised in a larger cell."}, "the trapped electrons' Kohn–Sham level, where it's the highest filled one, at charge −1, from the conduction edge, in eV": {"sites": 19, "mean": {"r²SCAN": -0.02, "HSE06": -0.54, "DD-PBE0": -1.16, "HISS": -1.03, "HSE06, relaxed": -0.67}, "standard_deviation": {"r²SCAN": 0.27, "HSE06": 0.35, "DD-PBE0": 0.36, "HISS": 0.42, "HSE06, relaxed": 0.3}, "least": {"r²SCAN": -0.55, "HSE06": -1.19, "DD-PBE0": -1.82, "HISS": -1.81, "HSE06, relaxed": -1.24}, "most": {"r²SCAN": 0.31, "HSE06": -0.1, "DD-PBE0": -0.7, "HISS": -0.49, "HSE06, relaxed": -0.3}, "HSE06's_mean_by_the_metals": {"In3": "-0.52 at 4 sites", "In3Zn": "-0.43 at 8 sites", "In4": "-0.62 at 3 sites"}, "note": "It leaves out any site whose level is buried in the valence band in one of these methods, and so may be too shallow. At 16 of those 19 sites it rests on a form that is shallow in r²SCAN, with a filled level over the conduction edge or within 0.3 eV of it, and half or more of such forms ionised in a larger cell."}, "the energy of filling the same site's vacancy from H₂, from charge 0 to +1, for each H and with electrons at the conduction edge, in eV": {"sites": 17, "mean": {"r²SCAN": -0.9, "HSE06": -0.7, "DD-PBE0": -0.42, "HISS": -0.55}, "standard_deviation": {"r²SCAN": 0.4, "HSE06": 0.42, "DD-PBE0": 0.42, "HISS": 0.5}, "least": {"r²SCAN": -2.1, "HSE06": -1.85, "DD-PBE0": -1.58, "HISS": -1.79}, "most": {"DD-PBE0": 0.04, "HISS": 0.0}, "HSE06's_mean_by_the_metals": {"In3": "-0.46 at 6 sites", "In3Zn": "-1.10 at 5 sites", "In4": "-0.72 at 3 sites"}}, "the energy of filling the same site's vacancy from H₂, from charge +2 to +1, for each H and with electrons at the conduction edge, in eV": {"sites": 23, "mean": {"r²SCAN": 0.25, "HSE06": 0.09, "DD-PBE0": -0.2, "HISS": -0.35}, "standard_deviation": {"r²SCAN": 0.52, "HSE06": 0.53, "DD-PBE0": 0.53, "HISS": 0.57}, "least": {"r²SCAN": -1.14, "HSE06": -1.32, "DD-PBE0": -1.62, "HISS": -1.85}, "most": {"r²SCAN": 1.0, "HSE06": 0.89, "DD-PBE0": 0.6, "HISS": 0.63}, "HSE06's_mean_by_the_metals": {"In2Zn2": "0.31 at 3 sites", "In3": "-0.03 at 6 sites", "In3Zn": "0.18 at 7 sites", "In4": "0.22 at 4 sites"}}, "the barrier of the lowest hop found at charge +1 (from H on metal to a hydroxyl), in eV": {"sites": 14, "mean": {"r²SCAN": 1.19, "HSE06": 1.23, "DD-PBE0": 1.24, "HISS": 1.41, "HSE06, relaxed": 1.24}, "standard_deviation": {"r²SCAN": 0.39, "HSE06": 0.37, "DD-PBE0": 0.37, "HISS": 0.35, "HSE06, relaxed": 0.37}, "least": {"r²SCAN": 0.7, "HSE06": 0.77, "DD-PBE0": 0.78, "HISS": 0.89, "HSE06, relaxed": 0.76}, "most": {"r²SCAN": 2.12, "HSE06": 2.05, "DD-PBE0": 2.08, "HISS": 2.07, "HSE06, relaxed": 2.07}, "HSE06's_mean_by_the_metals": {"In3": "1.01 at 5 sites", "In3Zn": "1.50 at 6 sites"}, "note": "In r²SCAN the defect would probably ionise first at 4 of them."}, "log10 of the rate per second of the lowest hop found at charge +1 (from H on metal to a hydroxyl), at 100 °C": {"sites": 14, "mean": {"r²SCAN": -2.0, "HSE06": -2.5, "DD-PBE0": -2.7, "HISS": -5.0, "HSE06, relaxed": -2.6}, "standard_deviation": {"r²SCAN": 5.4, "HSE06": 5.1, "DD-PBE0": 5.1, "HISS": 4.8, "HSE06, relaxed": 5.1}}, "log10 of the rate per second of the lowest hop found at charge +1 (from H on metal to a hydroxyl), at 250 °C": {"sites": 14, "mean": {"r²SCAN": 2.2, "HSE06": 1.9, "DD-PBE0": 1.8, "HISS": 0.1, "HSE06, relaxed": 1.8}, "standard_deviation": {"r²SCAN": 3.8, "HSE06": 3.6, "DD-PBE0": 3.7, "HISS": 3.4, "HSE06, relaxed": 3.6}}, "log10 of the rate per second of the lowest hop found at charge +1 (from H on metal to a hydroxyl), at 400 °C": {"sites": 14, "mean": {"r²SCAN": 4.7, "HSE06": 4.4, "DD-PBE0": 4.3, "HISS": 3.0, "HSE06, relaxed": 4.4}, "standard_deviation": {"r²SCAN": 3.0, "HSE06": 2.8, "DD-PBE0": 2.8, "HISS": 2.6, "HSE06, relaxed": 2.8}}, "the barrier of the lowest hop found at charge +1 (H moves among the metals), in eV": {"sites": 15, "mean": {"r²SCAN": 1.25, "HSE06": 1.27, "DD-PBE0": 1.28, "HISS": 1.36, "HSE06, relaxed": 1.26}, "standard_deviation": {"r²SCAN": 0.39, "HSE06": 0.42, "DD-PBE0": 0.42, "HISS": 0.47, "HSE06, relaxed": 0.41}, "least": {"r²SCAN": 0.67, "HSE06": 0.55, "DD-PBE0": 0.56, "HISS": 0.45, "HSE06, relaxed": 0.55}, "most": {"r²SCAN": 1.94, "HSE06": 1.94, "DD-PBE0": 1.94, "HISS": 2.17, "HSE06, relaxed": 1.94}, "HSE06's_mean_by_the_metals": {"In3": "1.38 at 3 sites", "In3Zn": "1.30 at 6 sites", "In4": "1.02 at 3 sites"}, "note": "In r²SCAN the defect would probably ionise first at 4 of them."}, "log10 of the rate per second of the lowest hop found at charge +1 (H moves among the metals), at 100 °C": {"sites": 15, "mean": {"r²SCAN": -3.3, "HSE06": -3.7, "DD-PBE0": -3.7, "HISS": -4.9, "HSE06, relaxed": -3.5}, "standard_deviation": {"r²SCAN": 5.3, "HSE06": 5.5, "DD-PBE0": 5.5, "HISS": 6.2, "HSE06, relaxed": 5.4}}, "log10 of the rate per second of the lowest hop found at charge +1 (H moves among the metals), at 250 °C": {"sites": 15, "mean": {"r²SCAN": 1.5, "HSE06": 1.2, "DD-PBE0": 1.2, "HISS": 0.4, "HSE06, relaxed": 1.3}, "standard_deviation": {"r²SCAN": 3.8, "HSE06": 3.9, "DD-PBE0": 3.9, "HISS": 4.4, "HSE06, relaxed": 3.8}}, "log10 of the rate per second of the lowest hop found at charge +1 (H moves among the metals), at 400 °C": {"sites": 15, "mean": {"r²SCAN": 4.2, "HSE06": 3.9, "DD-PBE0": 3.9, "HISS": 3.3, "HSE06, relaxed": 4.0}, "standard_deviation": {"r²SCAN": 3.0, "HSE06": 3.0, "DD-PBE0": 3.0, "HISS": 3.4, "HSE06, relaxed": 3.0}}}